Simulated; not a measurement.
{"formula": "La3CoWO6S3", "space_group": "P6_3/m", "property": "point defect", "of": {"defect": "S on O's site"}, "method": {"name": "r²SCAN supercell at one k-point, searched from several starting structures in PBEsol, corrected for its size, and set against HSE06's band edges", "program": "VASP 6.6.1, with our DFT code for the band edges and the permittivity, and pydefect 0.10.1 for the correction"}, "notes": ["Charges from +2 to −2 were calculated, in a supercell of 84 atoms whose images lie 10.9 Å apart. There, at one mean-value k-point, away from Γ, VASP relaxed 14 defect structures with PBEsol, and then, with r²SCAN, the best at each charge that the defect held. A relaxation stops, often at its first step in the second functional, once it is predicted to gain under 4 meV more in the first or 8 meV in the second, and that gain is counted. One that runs out of steps may have up to 50 meV left. The size correction (after Kumagai and Oba) uses a static permittivity of 22 to 25 by axis.", "O₂ is taken as no richer than at 1000 K and 1 bar, and all else is at 0 K.", "The remaining notes are on the crystal's structure and ground state.", "The gap in r²SCAN is typically 20 to 30% too narrow, by our tests."], "caution": "Some of these results are doubtful; see the notes after them.", "values": {"host_band_gap_eV": 1.98, "stable_charges": [0], "transition_levels": [], "formation_energy_with_fermi_level_at_valence_band_top_eV": {"0": 1.69}, "formation_energy_with_fermi_level_in_mid_gap_eV": 1.69, "growth_for_these_energies": {"favours_the_defect": "most", "chemical_potentials_from_elements_at_0_K_eV": {"S": -0.32, "O": -2.71}, "in_equilibrium_with": ["solid Co₃S₄ from the Materials Project", "solid LaS₂ from the Materials Project", "solid WS₂ from the Materials Project", "solid La₂OS₂ from the Materials Project"]}, "opposite_growth": {"chemical_potentials_from_elements_at_0_K_eV": {"S": -0.49, "O": -2.33}, "in_equilibrium_with": ["solid Co₃S₄ from the Materials Project", "solid La₂O₂S from the Materials Project", "solid La₂O₂(SO₄) from the Materials Project", "solid La₂WO₆ from the Materials Project"], "adds_to_formation_energy_eV": 0.55}}, "structure": {"cell": {"a": 9.385, "c": 5.539}, "sites": [["La", "6h", 0.4055, 0.09, 0.25], ["Co", "2b", 0, 0, 0], ["W", "2c", "1/3", "2/3", 0.25], ["O", "12i", 0.1626, 0.5265, 0.0259], ["S", "6h", 0.0441, 0.8318, 0.25]], "relaxed_in": "r²SCAN", "starting_structure": "a calculated one from the Alexandria database"}, "ground_state": {"method": "r²SCAN", "program": "our DFT code", "energy_above_hull_meV_per_atom": 0, "magnetic_order": "none"}, "notes_on_the_results": {"notes": ["Aligned by the mean electrostatic potential, HSE06's valence-band top lies 0.27 eV below r²SCAN's, and its conduction-band bottom 0.44 eV above r²SCAN's, whose gap is 1.26 eV with the supercell's settings. These values leave out spin–orbit coupling, which hardly changes the ground state's gap. Unless it is said below, a deep level stays put while those edges move, so its depth changes by that edge's shift.", "At a charge of 0, it has 1 W at 2.34 Å, 3 La at 2.69 to 2.77 Å and 3 O at 2.71 to 2.84 Å, where O had 1 W at 1.93 Å, 3 La at 2.45 to 2.70 Å and 3 O at 2.48 to 2.56 Å. At a charge of +1 the defect has the localised hole. It is shared by two Co, which close from 2.77 to 2.56 Å and hold 36% and 34% of its orbital.", "The following capture's numbers are only for information, and aren't settled, since the energy of one of its two charges isn't. At a charge of +1 the defect can capture an electron from the conduction-band bottom, which frees 1.64 eV. The atoms then move, by 1.9 amu^½ Å in mass-weighted distance, and give 0.40 eV to phonons, so the emission peaks at 1.24 eV. Of that relaxation, 0.16 eV is the correction for the cell's size, mostly for the ions' polarisation beyond it. The motion and its forces are only those within the cell. By the forces that set off that motion, the phonons' mean energy is 36 meV, and so the Huang–Rhys factor is 11. That makes the band 0.28 eV wide at half its height in the cold, and 0.37 eV at 300 K. The two states' parabolas cross 0.95 eV up, which is the classical barrier to capture without light. Any error in HSE06's gap passes into these energies.", "A hole traps itself beside it by 0.33 eV, and in the perfect crystal by 0.32 eV, so the defect hardly binds it, and the energy and levels at a charge of +1 aren't counted.", "These numbers aren't settled, and are only for information. With the Fermi level at the valence-band top, the formation energy came out at 1.36 eV at a charge of +1. A localised carrier's energy is from an orbital of the distorted cell without it, and moves with its band edge from r²SCAN to HSE06. Counted from the valence-band top, the runs put the level (+1/0) at 0.33 eV.", "An electron that might trap itself beside it wasn't sought. Only the nearest neighbours are listed, so longer bonds may be left out. The host's Co may turn high-spin beside a defect, which wasn't sought, so lower states may have been missed. HSE06 may make the gap of a non-magnetic compound of Co far too wide, as it does pyrite's by over 1 eV, so levels may lie nearer one edge or both than is given. The edges' error also passes into the formation energies of charged states, and of those with a shallow or localised carrier."], "on_the_method": {"known_error": "This sort of defect wasn't checked systematically, but donors' levels deeper than 0.1 eV were 0.4 eV from measured ones on average, and anion vacancies' 0.6 eV; formation energies were 0.5 eV off for Schottky and Frenkel pairs, nearly all in halides, and a like calculation of neutral oxygen vacancies was 0.8 eV off."}}, "run_times": {"this_property": ["Our DFT code, HSE06 single point with band energies (28 atoms, 45 k-points, bands at 3 k-points): 6.4 min on 16 vCPUs (AMD EPYC).", "Our DFT code, r²SCAN single point with band energies (28 atoms, 54 k-points, bands at 4 k-points): 25 s on 4 vCPUs (AMD EPYC).", "Our DFT code, r²SCAN DFPT Γ-point phonons, permittivity and Born charges with their ground state (28 atoms, 96 k-points, further k-points of its own for the field's response): 2.5 min on 16 vCPUs (AMD EPYC).", "pydefect, finite-size charge corrections, 17 runs: 2 to 6 s each on 4 vCPUs, summing to 48 s.", "Its runs, timed or not, include those on the perfect crystal, and any on an element, but not those behind its hull of competing phases."]}}